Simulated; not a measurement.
{"material": "amorphous Sc₀.₇Y₀.₃O₁.₅ on GaN", "family": "amorphous insulators on GaN and silicon carbide", "design": {"channel": "GaN", "host": "Sc", "guest": "Y", "share": 0.3, "nitrogen": 0}, "what": "one cell of amorphous Sc₀.₇Y₀.₃O₁.₅", "formula": "Sc28Y12O60", "method": "Quenched from the melt with the learned potential PET-MAD, which also gave the vibrations, and relaxed with its cell in r²SCAN (our DFT code). The gap with vibrations is from one snapshot, so its difference from the gap at rest is noisy. A gap is at Γ. It passes over one filled level for every 20 anions, and up to as many empty ones that are spread over fewer than ten atoms. Our DFT code is version 0.2.0, and VASP is version 6.6.1, in our patched build r10. PET-MAD gives forces in two ways, as the gradient of its energy and by a quicker direct prediction, which needn't agree with it. This cell was quenched with the gradient, and the glasses in the method's own check against measurements with the direct forces. The optical permittivity is from r²SCAN in VASP.", "check_against_measurements": {"summary": "Barriers for holes were compared with 18 photoemission values from three groups, mostly of simple oxides on GaN. A change of insulator within one group's values was 0.63 eV off, against 1.03 eV for predicting no change, but among the metal oxides alone it was hardly better than predicting no change. Barriers for electrons failed the same check (1.6 eV off, no better than no change), and oxynitrides, the interface's own dipole and the other properties are unchecked.", "properties": {"barrier for holes": {"bar": "missed, with an error in a change of 0.63 eV, where 0.5 was allowed and predicting no change gives 1.03", "least_change_taken_as_resolved": "0.65 eV"}}, "failed": {"barrier for electrons": "an error in a change of 1.63 eV, against a bar of 0.50 and 1.60 for predicting no change"}}, "known_limit": "Against 12 measured cases on GaN and SiC, ten of this method's conduction edges were within about 0.8 eV, as often high as low. MgO's was about 3 eV too low, and that of an oxide of Al and Ti 1.5 eV too high. So a change in the barrier for electrons between insulators was no better than predicting none.", "caveats": ["By our own rule, a cell is partly crystallised if its cations' strongest Bragg peak is over half a perfect crystal's. Glassy ones have 0.15 to 0.4 of it, and some lie between.", "The hybrid's gaps of these glasses can miss those of real films by about 2 eV either way. Silica's is 9.9 eV against a measured 8.9 (Afanas'ev and Stesmans, 2000), and MgO's barriers on GaN are 2.3 eV for holes and 0.1 for electrons, against a measured 1.2 and 2.8 (Supardan and colleagues, 2019)."], "quench_ps": 13.8, "partly_crystallised": false, "density_g_cm3": 4.047, "optical_permittivity_zz": 4.017, "gap_ev": {"r2scan": 4.528, "hse06": 5.673, "dielectric_dependent_pbe0": 6.414, "dielectric_dependent_pbe0_with_vibrations": 6.231}, "cations": {"Sc": {"anions_around": 5.714, "median_bond_angstrom": 2.098}, "Y": {"anions_around": 6.333, "median_bond_angstrom": 2.282}}, "largest_force_left_ev_angstrom": 0.041, "structure_from_learned_potential": {"lattice_angstrom": [[11.045, 0.0, 0.0], [0.0, 11.045, 0.0], [0.0, 0.0, 11.045]], "sites_fractional": [["Sc", 0.6612, 0.3731, 0.6719], ["O", 0.79, 0.8139, 0.635], ["O", 0.7824, 0.044, 0.5452], ["Y", 0.8579, 0.5376, 0.1539], ["Sc", 0.6508, 0.1104, 0.8463], ["Sc", 0.4448, 0.1286, 0.6349], ["Y", 0.3278, 0.7389, 0.091], ["Sc", 0.3133, 0.512, 0.8608], ["O", 0.1905, 0.5337, 0.9854], ["O", 0.67, 0.3384, 0.4929], ["O", 0.762, 0.3808, 0.2544], ["Sc", 0.2237, 0.9431, 0.9039], ["O", 0.0359, 0.2829, 0.8881], ["Y", 0.4064, 0.2526, 0.0172], ["O", 0.2548, 0.3062, 0.1416], ["Sc", 0.8672, 0.3792, 0.857], ["Sc", 0.3363, 0.5526, 0.3159], ["O", 0.3681, 0.6101, 0.4823], ["Sc", 0.5527, 0.5976, 0.5329], ["Y", 0.2244, 0.7202, 0.5826], ["O", 0.2886, 0.0926, 0.7249], ["O", 0.7471, 0.5712, 0.5703], ["Y", 0.0355, 0.6494, 0.9267], ["O", 0.9187, 0.7126, 0.0809], ["Y", 0.0474, 0.8264, 0.1887], ["Sc", 0.069, 0.5292, 0.3584], ["O", 0.5737, 0.2247, 0.7218], ["O", 0.2665, 0.9061, 0.4977], ["Sc", 0.9441, 0.0289, 0.4692], ["Sc", 0.5896, 0.5646, 0.962], ["Sc", 0.5246, 0.9929, 0.1278], ["O", 0.5239, 0.4098, 0.0431], ["Y", 0.6759, 0.1645, 0.4112], ["O", 0.1343, 0.1944, 0.3309], ["Sc", 0.7835, 0.9568, 0.2452], ["Sc", 0.1704, 0.9813, 0.639], ["O", 0.6553, 0.736, 0.8929], ["Sc", 0.0987, 0.3763, 0.0487], ["O", 0.1851, 0.6558, 0.2622], ["O", 0.6668, 0.8631, 0.125], ["Sc", 0.9958, 0.4582, 0.6293], ["O", 0.6963, 0.4828, 0.8352], ["O", 0.0188, 0.8785, 0.5862], ["O", 0.1526, 0.8064, 0.0077], ["O", 0.8637, 0.1243, 0.3328], ["Y", 0.6295, 0.9061, 0.5579], ["Sc", 0.3403, 0.9638, 0.3423], ["O", 0.9021, 0.9564, 0.0987], ["O", 0.8957, 0.5999, 0.3395], ["O", 0.0184, 0.2032, 0.1173], ["O", 0.2602, 0.5663, 0.7016], ["O", 0.222, 0.4287, 0.4078], ["Sc", 0.7954, 0.8345, 0.9892], ["O", 0.0265, 0.4299, 0.21], ["O", 0.6237, 0.5753, 0.3607], ["Sc", 0.1841, 0.1229, 0.1581], ["Sc", 0.1337, 0.2622, 0.5004], ["O", 0.4459, 0.3954, 0.3104], ["O", 0.5451, 0.9864, 0.7305], ["O", 0.8508, 0.357, 0.6783], ["O", 0.9737, 0.3757, 0.4476], ["O", 0.9072, 0.78, 0.8463], ["O", 0.5129, 0.0558, 0.4802], ["O", 0.0554, 0.6174, 0.5263], ["O", 0.0645, 0.1172, 0.5729], ["O", 0.329, 0.2477, 0.516], ["Sc", 0.1828, 0.2224, 0.802], ["O", 0.5401, 0.7417, 0.6356], ["Sc", 0.3234, 0.4367, 0.5807], ["Sc", 0.7775, 0.4634, 0.4223], ["O", 0.1972, 0.9503, 0.2251], ["Sc", 0.5831, 0.4567, 0.2129], ["O", 0.4451, 0.8549, 0.2427], ["Sc", 0.5987, 0.7317, 0.248], ["O", 0.9514, 0.5553, 0.7697], ["O", 0.3766, 0.1155, 0.2283], ["O", 0.9374, 0.8854, 0.3458], ["Sc", 0.9601, 0.2688, 0.276], ["O", 0.059, 0.0109, 0.8139], ["O", 0.9445, 0.4764, 0.9937], ["Y", 0.8877, 0.7433, 0.4777], ["O", 0.6734, 0.5995, 0.1197], ["O", 0.5406, 0.1091, 0.9881], ["O", 0.26, 0.8402, 0.7486], ["O", 0.7906, 0.9858, 0.8684], ["Y", 0.9369, 0.1097, 0.9571], ["O", 0.227, 0.1147, 0.9775], ["O", 0.3171, 0.3305, 0.8585], ["Sc", 0.323, 0.2725, 0.3216], ["O", 0.4494, 0.6171, 0.1923], ["O", 0.4244, 0.6413, 0.9234], ["Sc", 0.9062, 0.9174, 0.7345], ["O", 0.3917, 0.893, 0.9832], ["O", 0.6413, 0.0709, 0.2407], ["O", 0.6979, 0.8264, 0.3753], ["Y", 0.4766, 0.8147, 0.8133], ["O", 0.4953, 0.4616, 0.6369], ["O", 0.7854, 0.2257, 0.9059], ["Y", 0.7729, 0.6541, 0.7512], ["O", 0.1487, 0.3549, 0.6572]]}, "structure_after_r2scan": {"lattice_angstrom": [[10.65, 0.163, -0.232], [0.163, 11.199, 0.062], [-0.232, 0.062, 11.31]], "sites_fractional": [["Sc", 0.6659, 0.3664, 0.662], ["O", 0.7926, 0.8126, 0.6361], ["O", 0.7785, 0.031, 0.5336], ["Y", 0.8622, 0.5454, 0.1545], ["Sc", 0.6453, 0.1136, 0.8483], ["Sc", 0.4402, 0.1294, 0.6293], ["Y", 0.3315, 0.7242, 0.0773], ["Sc", 0.3205, 0.5054, 0.8652], ["O", 0.2015, 0.5363, 0.9899], ["O", 0.6867, 0.3262, 0.4895], ["O", 0.7704, 0.3839, 0.2484], ["Sc", 0.2152, 0.9382, 0.911], ["O", 0.0407, 0.2884, 0.8922], ["Y", 0.4153, 0.2586, 0.0342], ["O", 0.2509, 0.2953, 0.1393], ["Sc", 0.867, 0.3824, 0.8578], ["Sc", 0.339, 0.5533, 0.3187], ["O", 0.3685, 0.6187, 0.4803], ["Sc", 0.5641, 0.6165, 0.5224], ["Y", 0.2255, 0.7233, 0.589], ["O", 0.2869, 0.1025, 0.7243], ["O", 0.7698, 0.5689, 0.5652], ["Y", 0.0338, 0.648, 0.9315], ["O", 0.9184, 0.7164, 0.0792], ["Y", 0.0518, 0.8197, 0.1961], ["Sc", 0.0681, 0.5313, 0.3634], ["O", 0.573, 0.2238, 0.713], ["O", 0.281, 0.9045, 0.5106], ["Sc", 0.9456, 0.0187, 0.4634], ["Sc", 0.5994, 0.5668, 0.9568], ["Sc", 0.5161, 0.9857, 0.128], ["O", 0.5225, 0.4187, 0.0329], ["Y", 0.6685, 0.1564, 0.4094], ["O", 0.1346, 0.2077, 0.3309], ["Sc", 0.7985, 0.9855, 0.2225], ["Sc", 0.1745, 0.9824, 0.6428], ["O", 0.6614, 0.7374, 0.8991], ["Sc", 0.0982, 0.3751, 0.054], ["O", 0.1792, 0.6546, 0.2647], ["O", 0.6755, 0.8653, 0.1355], ["Sc", 0.9881, 0.4663, 0.6298], ["O", 0.6941, 0.4853, 0.826], ["O", 0.0229, 0.8766, 0.5822], ["O", 0.1494, 0.8056, 0.0151], ["O", 0.8652, 0.1272, 0.3316], ["Y", 0.6193, 0.9031, 0.5662], ["Sc", 0.3452, 0.9598, 0.3509], ["O", 0.9132, 0.9645, 0.0894], ["O", 0.8902, 0.6057, 0.3363], ["O", 0.0045, 0.2136, 0.1177], ["O", 0.2728, 0.5629, 0.7036], ["O", 0.2309, 0.4321, 0.408], ["Sc", 0.7979, 0.8394, 0.9867], ["O", 0.0333, 0.4337, 0.2135], ["O", 0.618, 0.5569, 0.3583], ["Sc", 0.1754, 0.1187, 0.1667], ["Sc", 0.1313, 0.2649, 0.5001], ["O", 0.4441, 0.3854, 0.2853], ["O", 0.5405, 0.9869, 0.7301], ["O", 0.8599, 0.3534, 0.6837], ["O", 0.9733, 0.384, 0.4474], ["O", 0.9085, 0.7828, 0.8466], ["O", 0.5029, 0.0526, 0.4748], ["O", 0.0574, 0.6186, 0.5265], ["O", 0.0683, 0.1144, 0.5579], ["O", 0.3342, 0.253, 0.5158], ["Sc", 0.1829, 0.2352, 0.7945], ["O", 0.5527, 0.7336, 0.6559], ["Sc", 0.331, 0.4442, 0.5766], ["Sc", 0.778, 0.4589, 0.4176], ["O", 0.1806, 0.9561, 0.252], ["Sc", 0.5834, 0.4596, 0.2052], ["O", 0.4428, 0.8528, 0.24], ["Sc", 0.5977, 0.7301, 0.2533], ["O", 0.9543, 0.5558, 0.7732], ["O", 0.3709, 0.1075, 0.2344], ["O", 0.9139, 0.8804, 0.3378], ["Sc", 0.9511, 0.2779, 0.2719], ["O", 0.0576, 0.0105, 0.8022], ["O", 0.9398, 0.4814, 0.9949], ["Y", 0.8781, 0.7392, 0.4784], ["O", 0.6694, 0.6023, 0.12], ["O", 0.5356, 0.1051, 0.989], ["O", 0.2609, 0.8407, 0.7549], ["O", 0.7912, 0.9894, 0.8641], ["Y", 0.9496, 0.1128, 0.9515], ["O", 0.194, 0.0941, 0.9914], ["O", 0.3191, 0.3255, 0.8722], ["Sc", 0.3211, 0.2699, 0.3235], ["O", 0.4485, 0.6161, 0.1973], ["O", 0.4272, 0.6423, 0.9192], ["Sc", 0.9049, 0.9178, 0.7335], ["O", 0.3938, 0.8873, 0.9867], ["O", 0.6351, 0.0759, 0.2354], ["O", 0.6526, 0.7784, 0.4183], ["Y", 0.4754, 0.8188, 0.8162], ["O", 0.5116, 0.4676, 0.6123], ["O", 0.7838, 0.2282, 0.9012], ["Y", 0.7669, 0.6586, 0.7482], ["O", 0.1505, 0.3571, 0.6552]]}, "run_times": ["r²SCAN and HSE06 on the channel's crystal in our DFT code (4 atoms): 11 s on 16 vCPUs (Intel Xeon).", "melt and quench of the insulator on the channel with PET-MAD, 10 runs (287 atoms): 957 to 1,281 s each on 16 vCPUs (AMD EPYC, Intel Xeon).", "r²SCAN relaxation of the stack in our DFT code, 10 runs (377 atoms): 318 to 1,004 s each on 16 vCPUs (AMD EPYC, Intel Xeon).", "melt, quench and vibrations of the glass with PET-MAD, on its energy's gradient, 6 runs (100 atoms): 3,804 to 4,006 s each on 4 vCPUs (AMD EPYC).", "r²SCAN relaxation of the glass in our DFT code, 6 runs (100 atoms): 79 to 200 s each on 16 vCPUs (AMD EPYC, Intel Xeon).", "levels of the glass in our DFT code, once with HSE06 and twice with dielectric-dependent PBE0, 6 runs (100 atoms): 194 to 535 s each on 16 vCPUs (AMD EPYC, Intel Xeon)."]}